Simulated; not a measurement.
{"formula": "GdPa2O6", "space_group": "Immm", "property": "Mössbauer parameters", "of": {"nucleus": "155Gd"}, "method": {"name": "r²SCAN", "program": "dft", "known_error": "In our tests its isomer shifts missed 17 measured ones by 0.02 mm/s on average, of a range of 0.7."}, "notes": ["The parameters are for atoms at rest. Velocities are for the γ ray of 86.5 keV. The coupling is eQVzz, for the ground level's tabulated quadrupole moment Q of +1270 mb (Stone, IAEA, INDC(NDS)-0833, 2021).", "The isomer shift is against a source in SmPd₃, from the density at the nucleus by a straight line that is fitted to the measured shifts of 17 sites. Thirteen of those sites are in closely related silicides, and none is in an oxide. In our tests on three metals, Vzz was 0.4 to 1.6 times the measured one.", "Spin–orbit coupling is left out, which can move the gradients at and beside Gd and Pa. In our tests it moved some heavy elements' by next to nothing, and Bi's in Bi₂Se₃ by over half.", "The gradients are those of the magnetic state, whose order, uneven filling of the orbitals or slight distortion can give a site a gradient or an asymmetry that the structure's symmetry forbids.", "The remaining notes are on the crystal's structure and ground state.", "Few compounds of Pa have been made, so a missing competing phase is likelier than usual.", "A partly filled 5f shell has several states in r²SCAN, and a calculation can end in one that is up to 0.1 eV per atom above the lowest, with another gap and another ranking of the magnetic orders.", "r²SCAN can give a metal moments that are too large, or that the real one lacks, and can choose the wrong order."], "caution": "The crystal's structure or ground state is in some doubt; see the notes after the results.", "values": {"sites": {"Gd": {"isomer_shift_mm_per_s": 0.6, "quadrupole_coupling_mm_per_s": 0.52, "Vzz_1e21_V_per_m2": 1.18, "asymmetry": 0.41, "Vzz_axis": "along c"}}}, "structure": {"cell": {"a": 3.865, "b": 5.439, "c": 11.429}, "sites": [["Gd", "2a", 0, 0, 0], ["Pa", "4i", 0, 0, 0.3349], ["O", "4h", 0, 0.2406, 0.5], ["O", "8l", 0, 0.2545, 0.171]], "relaxed_in": "r²SCAN", "starting_structure": "a guess, made by putting other elements into another crystal's structure, and relaxing or resizing it with learned potentials"}, "ground_state": {"method": "r²SCAN", "program": "dft", "energy_above_hull_meV_per_atom": 0, "magnetic_order": "ferrimagnetic", "kind_of_order_is_decided_in_this_method": false}, "notes_on_the_results": {"notes": ["No hyperfine field is given, since in our tests at Eu and Gd its contact part was 3 to 8 times the whole measured field.", "The remaining notes are on the crystal's structure and ground state.", "The ground state's moments on protactinium are the spins alone, without the orbital moments that spin–orbit coupling brings. The real moments on protactinium, and their order, may be quite different, or they may vanish.", "The magnetic order is undecided, since the lowest states are too close to rank with confidence.", "r²SCAN puts the filled 5f levels of protactinium too high and the empty ones too low, which can close a gap, and then makes its magnetic order unreliable. Such salts are usually insulators, so the real crystal may well have a gap.", "Spin–orbit coupling takes the ground state's density of states at the Fermi level from 0.36 to 0.66 per eV per atom. So large a change may come from a sharp peak, and is then unreliable."]}, "run_times": {"this_property": ["r²SCAN single point with electric field gradients, 2 runs (9 atoms, spin-polarised): 53 s (1,536 k-points) and 99 s (3,087 k-points) on 16 vCPUs (AMD EPYC)."]}}